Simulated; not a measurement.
{"formula": "V2FeNi5", "space_group": "Pbam", "property": "Bader charges", "method": {"name": "r²SCAN, with Bader's analysis of the density", "program": "our DFT code", "known_error": "In our tests on over 100 crystals, our DFT code's and VASP's mean charges of an element differed by 0.01 e in the median, and by about 0.3 e at most, in perchlorates, where our DFT code's match a calculation with all the electrons."}, "notes": ["A Bader charge is not an oxidation state: in a salt it's usually smaller, and in an alloy it also counts how the atoms share the space.", "Our own script averages the atoms' charges, and gives any maximum of the density on a bond between two like atoms of a non-metal or metalloid to those atoms.", "Electrons between the atoms, as in an electride, count as an atom's unless the density has a maximum there.", "The remaining notes are on the crystal's structure and ground state.", "r²SCAN puts the magnetic metals Cr, Fe and Co too low in energy beside many of their compounds, so one that has been made can seem unstable, most of all where that element is among its competing phases.", "r²SCAN can give a metal moments that are too large, or that the real one lacks, and can choose the wrong order."], "values": {"mean_charges_e": {"V": 1.09, "Fe": -0.01, "Ni": -0.44}, "mean_basin_volumes_Å3": {"V": 9.3, "Fe": 11.3, "Ni": 11.8}}, "structure": {"cell": {"a": 5.044, "b": 10.092, "c": 3.497}, "sites": [["V", "4g", 0.2451, 0.1252, 0], ["Fe", "2b", 0, 0, 0.5], ["Ni", "2d", 0, 0.5, 0.5], ["Ni", "4g", 0.2428, 0.3744, 0], ["Ni", "4h", 0.0096, 0.7501, 0.5]], "relaxed_in": "r²SCAN", "starting_structure": "a calculated one from the Alexandria database"}, "ground_state": {"method": "r²SCAN", "program": "our DFT code", "energy_above_hull_meV_per_atom": 51, "magnetic_order": "ferrimagnetic"}, "run_times": {"this_property": ["Our DFT code, r²SCAN single point with Bader charges (16 atoms, 512 k-points, spin-polarised): 2.3 min on 16 vCPUs (Intel Xeon)."]}}